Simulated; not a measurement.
{"formula": "W3Cr3B4", "space_group": "Amm2", "property": "plasma frequency and Fermi velocity", "method": {"name": "r²SCAN", "program": "The DFT code and BoltzTraP2 26.3.1", "known_error": "In our tests on 28 metals, its plasma frequencies missed the measured ones by 13% in the median and were mostly too high, most of all in the magnets Fe and FeSn, at 1.7 and 2.6 times the measured."}, "notes": ["BoltzTraP2 interpolated the bands from 451 irreducible k-points. The sums over the Fermi surface are at 300 K, without spin–orbit coupling. The plasma frequency is Drude's, unscreened. All electrons are taken to have one mean free path λ, which isn't calculated. Correlations that make electrons heavier are left out.", "These are the figures of the magnetic order that is given, and can change much with that order.", "The remaining notes are on the crystal's structure and ground state.", "r²SCAN puts the magnetic metals Cr, Fe and Co too low in energy beside many of their compounds, so one that has been made can seem unstable, most of all where that element is among its competing phases.", "r²SCAN can give a metal moments that are too large, or that the real one lacks, and can choose the wrong order."], "values": {"plasma_frequency_eV": 3.13, "rms_fermi_velocity_1e5_m_per_s": 3.15, "resistivity_times_mean_free_path_1e-16_ohm_m2": 17.1, "lowest_plasma_frequency_eV": 2.92, "highest_plasma_frequency_eV": 3.35, "resistivity_times_mean_free_path_along_best_axis_1e-16_ohm_m2": 13.5, "resistivity_times_mean_free_path_along_worst_axis_1e-16_ohm_m2": 21.1}, "structure": {"cell": {"a": 3.117, "b": 8.132, "c": 8.082}, "sites": [["W", "2a", 0, 0, 0], ["W", "4d", 0, 0.1774, 0.3268], ["Cr", "2a", 0, 0, 0.65], ["Cr", "4e", 0.5, 0.2486, 0.5758], ["B", "2b", 0.5, 0, 0.2107], ["B", "2b", 0.5, 0, 0.4482], ["B", "4e", 0.5, 0.112, 0.8183]], "relaxed_in": "r²SCAN", "starting_structure": "a calculated one from the Alexandria database"}, "ground_state": {"method": "r²SCAN", "program": "dft", "energy_above_hull_meV_per_atom": 17, "magnetic_order": "antiferromagnetic"}, "notes_on_the_results": {"notes": ["The plasma frequency is 3.35 eV along a, 3.12 along b and 2.92 along c, with a root mean square of 3.13. On their own k-mesh, these sums have 0.39 states per eV and atom at the Fermi level.", "The resistivity times λ is 13.5 × 10⁻¹⁶ Ω m² along a, 18.6 along b and 21.1 along c, with a harmonic mean of 17.1."]}, "run_times": {"this_property": ["r²SCAN single point with band energies, 5 runs (20 atoms, 432 k-points, spin-polarised): from 59 s (bands at 78 k-points) to 2.4 min (bands at 320 k-points) on 16 vCPUs (AMD EPYC), summing to 8.3 min.", "BoltzTraP2, band interpolation and Boltzmann transport, 3 runs (20 atoms, 22 bands): from 6 s (78 irreducible k-points) to 7 s (451 irreducible k-points) on 4 vCPUs (AMD EPYC), summing to 19 s.", "Together these used 2.2 vCPU-hours."]}}